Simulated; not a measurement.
{"formula": "MnFe14Ge", "space_group": "Cmmm", "property": "plasma frequency and Fermi velocity", "method": {"name": "r²SCAN", "program": "The DFT code and BoltzTraP2 26.3.1", "known_error": "In our tests on 28 metals, its plasma frequencies missed the measured ones by 13% in the median and were mostly too high, most of all in the magnets Fe and FeSn, at 1.7 and 2.6 times the measured."}, "notes": ["BoltzTraP2 interpolated the bands from 1281 irreducible k-points. The sums over the Fermi surface are at 300 K, without spin–orbit coupling. The plasma frequency is Drude's, unscreened. All electrons are taken to have one mean free path λ, which isn't calculated. Correlations that make electrons heavier are left out.", "These are the figures of the magnetic order that is given, and can change much with that order.", "The remaining notes are on the crystal's structure and ground state.", "r²SCAN puts the magnetic metals Cr, Fe and Co too low in energy beside many of their compounds, so one that has been made can seem unstable, most of all where that element is among its competing phases.", "r²SCAN can give a metal moments that are too large, or that the real one lacks, and can choose the wrong order."], "values": {"plasma_frequency_eV": 4.01, "rms_fermi_velocity_1e5_m_per_s": 3.36, "resistivity_times_mean_free_path_1e-16_ohm_m2": 12.7, "lowest_plasma_frequency_eV": 3.8, "highest_plasma_frequency_eV": 4.38, "resistivity_times_mean_free_path_along_best_axis_1e-16_ohm_m2": 9.86, "resistivity_times_mean_free_path_along_worst_axis_1e-16_ohm_m2": 15.6, "spin_polarisation_of_current_percent": 47}, "structure": {"cell": {"a": 5.773, "b": 8.135, "c": 8.116}, "sites": [["Mn", "2a", 0, 0, 0], ["Fe", "2c", 0.5, 0, 0.5], ["Fe", "2d", 0, 0, 0.5], ["Fe", "4e", 0.25, 0.25, 0], ["Fe", "4f", 0.25, 0.25, 0.5], ["Fe", "8n", 0, 0.2489, 0.2478], ["Fe", "8o", 0.2494, 0, 0.2573], ["Ge", "2b", 0.5, 0, 0]], "relaxed_in": "r²SCAN", "starting_structure": "a calculated one from the Alexandria database"}, "ground_state": {"method": "r²SCAN", "program": "dft", "energy_above_hull_meV_per_atom": 37, "magnetic_order": "ferromagnetic"}, "notes_on_the_results": {"notes": ["The plasma frequency is 4.38 eV along a, 3.82 along b and 3.80 along c, with a root mean square of 4.01.", "The resistivity times λ is 9.86 × 10⁻¹⁶ Ω m² along a, 14.2 along b and 15.6 along c, with a harmonic mean of 12.7.", "The mean plasma frequency is 3.44 eV for the majority spin and 2.07 eV for the minority spin, which add in squares. In these sums the two spins have 0.17 and 0.48 states per eV and atom, with root-mean-square velocities of 5.69 and 2.01 × 10⁵ m/s. With one relaxation time, the current's spin polarisation is 47%, in favour of the majority spin."]}, "run_times": {"this_property": ["r²SCAN single point with band energies, 15 runs (16 atoms, 1,024 k-points, spin-polarised): from 72 s (bands at 160 k-points) to 2.1 min (bands at 256 k-points) on 16 vCPUs (AMD EPYC), summing to 24 min.", "BoltzTraP2, band interpolation and Boltzmann transport, 4 runs (16 atoms, 23 bands): from 12 s (508 irreducible k-points) to 19 s (1,281 irreducible k-points) on 4 vCPUs (AMD EPYC), summing to 60 s.", "Together these used 6.5 vCPU-hours."]}}